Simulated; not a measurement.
{"formula": "Rb4BiPu3O12", "space_group": "P-1", "property": "orbital make-up of the electronic states", "method": {"name": "r²SCAN+U (U = 1 eV on Pu), with Löwdin's projections of the states", "program": "dft", "known_error": "We haven't tested it with a U on an f shell, and without a U another choice of orbitals often changes a share by 10 to 60% of itself, and typically moves a centre by 0.1 eV, or by 0.3 for an early metal's d and 0.7 for a metal's p."}, "notes": ["The DFT code projects the states on free atoms' orbitals, made orthogonal by Löwdin's method, and our own script averages over energy, so counts and shares are approximate.", "A shell's centre is the mean energy of the middle 80% of its filled states, over all its element's atoms, and its marks are the means around their 10% and 90% points. Its count includes its share of the bonds, so a formally empty shell has one too.", "What a shell has below the lowest energy that is counted, as in the 2s bands of N, O and F, is left out, so its count can be short.", "Energies are from the valence-band top, and states are counted down to −12 eV, or −17 for Rb 4p and Bi 6s. A shell may have gaps between its marks, so its centre is a mean and needn't be a level. Weight in a distant band can pull a mark far out, and the centre too.", "The U lowers the filled states of the shell that it acts on and raises the empty ones, so these figures depend on its size.", "In reality the 5f states of Pu are much changed by spin–orbit coupling and by correlation, which are left out, so their figures are only a rough guide.", "The shares of the highest filled and the lowest empty state are means over any states that are degenerate with them. Those within 0.3 eV can differ, since a flatter band nearby can outweigh that state.", "The rest of the states lies in shells that aren't named, such as most elements' outer s, or in no orbital, as between the atoms. Most metals' empty p shells aren't projected on, so their neighbours' counts and shares take in part of that weight.", "The d shell of Pu is wide enough to take in part of the neighbours' states, so its weight in the filled states can be too high.", "These states are calculated without spin–orbit coupling, which would split Bi 6p and Rb 4p.", "The remaining notes are on the crystal's structure and ground state.", "The ground state's band edges weren't searched for again with spin–orbit coupling, so its gap with that may be too wide. The ground state's two gaps alone don't show whether spin–orbit coupling has inverted the bands.", "With spin–orbit coupling a gap in r²SCAN+U is usually too narrow, unless the bands are inverted, so it needn't be nearer the real one than the gap without.", "r²SCAN+U can choose the wrong magnetic order, or give one to a crystal that really has none.", "With a U, an order of the f orbitals can distort a crystal far more than it really does."], "caution": "The crystal's structure or ground state is in some doubt; see the notes after the results.", "structure": {"cell": {"a": 7.57, "b": 7.577, "c": 12.402, "alpha": 90.03, "beta": 90.02, "gamma": 110.22}, "sites": [["Rb", "1a", 0, 0, 0], ["Rb", "1b", 0, 0, 0.5], ["Rb", "1e", 0.5, 0.5, 0], ["Rb", "1h", 0.5, 0.5, 0.5], ["Rb", "2i", 0.2464, 0.754, 0.2499], ["Rb", "2i", 0.2531, 0.7447, 0.7501], ["Bi", "2i", 0.265, 0.2335, 0.75], ["Pu", "1c", 0, 0.5, 0], ["Pu", "1d", 0.5, 0, 0], ["Pu", "1f", 0.5, 0, 0.5], ["Pu", "1g", 0, 0.5, 0.5], ["Pu", "2i", 0.2478, 0.2533, 0.2497], ["O", "2i", 0.0247, 0.0305, 0.25], ["O", "2i", 0.102, 0.3946, 0.6074], ["O", "2i", 0.106, 0.3914, 0.8966], ["O", "2i", 0.1188, 0.3801, 0.3803], ["O", "2i", 0.1207, 0.3787, 0.1199], ["O", "2i", 0.2703, 0.7676, 0.9994], ["O", "2i", 0.2715, 0.7684, 0.5009], ["O", "2i", 0.3763, 0.1214, 0.6262], ["O", "2i", 0.3764, 0.1209, 0.8733], ["O", "2i", 0.3823, 0.1192, 0.3829], ["O", "2i", 0.3839, 0.1191, 0.1156], ["O", "2i", 0.4707, 0.4762, 0.2494]], "relaxed_in": "r²SCAN+U (U = 1 eV on Pu)", "starting_structure": "a calculated one from the Alexandria database"}, "values": {"filled_shells": {"Rb 4p": {"electrons_per_atom": 5.9, "centre_eV": -9.49, "lower_mark_eV": -9.6, "upper_mark_eV": -9.2}, "Bi 6s": {"electrons_per_atom": 1.7, "centre_eV": -8.3, "lower_mark_eV": -11.3, "upper_mark_eV": -1.2}, "Bi 6p": {"electrons_per_atom": 1.3, "centre_eV": -3.78, "lower_mark_eV": -5.5, "upper_mark_eV": -1.4}, "Pu 6d": {"electrons_per_atom": 1.6, "centre_eV": -3.46, "lower_mark_eV": -6.2, "upper_mark_eV": -2.2}, "Pu 5f": {"electrons_per_atom": 4.8, "centre_eV": -1.94, "lower_mark_eV": -3.4, "upper_mark_eV": -0.4}, "O 2p": {"electrons_per_atom": 4.7, "centre_eV": -2.51, "lower_mark_eV": -4.2, "upper_mark_eV": -0.9}}, "shares_within_0.3_eV_of_the_valence_band_top_percent": {"Pu 5f": 49, "O 2p": 46, "Pu 6d": 1, "the rest": 4}, "shares_within_0.3_eV_of_the_conduction_band_bottom_percent": {"Pu 5f": 79, "O 2p": 16, "Pu 6d": 1, "Bi 6p": 1, "the rest": 3}, "shares_of_the_highest_filled_state_percent": {"O 2p": 50, "Pu 5f": 46, "the rest": 4}, "shares_of_the_lowest_empty_state_percent": {"Pu 5f": 78, "O 2p": 12, "Bi 6p": 5, "the rest": 5}, "other_spins_edge_below_the_valence_band_top_eV": 0.04, "other_spins_edge_above_the_conduction_band_bottom_eV": 0.14, "top_and_bottom_have_opposite_spins": false}, "ground_state": {"method": "r²SCAN+U", "program": "dft", "energy_above_hull_meV_per_atom": 22, "magnetic_order": "ferrimagnetic"}, "notes_on_the_results": {"notes": ["The highest energy at which Rb 4p holds most of the states is −9.31 eV, with no empty range between that and the next filled states.", "The remaining notes are on the crystal's structure and ground state.", "The crystal's structure is within 0.1 Å of space group Cmcm.", "The crystal's relaxation began in space group Im-3m with 20 atoms in the primitive cell, and didn't keep that symmetry.", "The ground state's moments on plutonium are the spins alone, without the orbital moments that spin–orbit coupling brings. The real moments on plutonium, and their order, may be quite different, or they may vanish.", "The electrons with a U may settle in several states, and this is the lowest that a search found in this cell."]}, "run_times": {"this_property": ["r²SCAN+U single point with density of states (40 atoms, 48 k-points, 320-point k-mesh for the density of states, spin-polarised): 18 min on 16 vCPUs (Intel Xeon)."]}}